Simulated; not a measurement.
{"material": "amorphous Si₃₄Ge₂₆Te₄₀", "family": "selector and phase-change alloys", "design": {"base": "Ge", "second": "Si", "second_percent": 34, "third": "Te", "third_percent": 40, "fourth": null, "fourth_percent": 0}, "nominal_atomic_percent": {"Ge": 26.0, "Si": 34.0, "Te": 40.0}, "method": "One cell of this glass, which learned potentials quenched from the melt and DFT then relaxed. One cell's values scatter about the glass's. The melts were cooled under a load, which was chosen to bring six trial glasses near their measured densities. So fast a quench leaves more disorder than a real glass has, and the composition may really crystallise or unmix. The cells were relaxed in r²SCAN+rVV10 at one k-point, without spin, first by VASP and then more tightly by our DFT code, which moved this cell's atoms by up to 0.08 Å. The density, the neighbours, the spectrum and HSE06's levels are our DFT code's, of the cells as it left them. The moduli, the formation energy and any dielectric constant are VASP's, of the cells as VASP had left them. A cell counts as relaxed if no force is over 0.15 eV/Å. A learned potential proposes how the ions follow a strain or a field, and directions in which it slides are pinned. That can leave one cell's modulus a fifth too high. The moduli are Voigt's averages, an upper bound. Neighbours are counted within 0.4 Å of the sum of their covalent radii but not across four-membered rings, and their means are over the atoms. The mean bond length averages each kind of bond's median. The formation energy is from the elements' crystals and molecules, whose runs had their own cutoff and k-meshes, with no correction. The electrons' responses are plain r²SCAN's. The spectrum is our DFT code's, of independent electrons on a 2×2×2 mesh, with the empty bands raised by HSE06's shift. Tauc's line is fitted where α is 100,000 to 400,000 per cm. The index is at 1550 nm, from that spectrum alone. The index leaves out the defects' absorption, below the Tauc gap or under 0.25 eV in r²SCAN. From that cut up to the foot of the range of Tauc's fit, or to 0.2 eV above the cut if that is higher, ε₂ is capped by a curve of Tauc's form, (1 − cut/E)², which is scaled to meet the spectrum there, so that ε₂ falls to zero with no step. That shape is a choice. The cut, and the share of ε₂ that the cap keeps, are the whole glass's. A nearly gapless cell's index can be a fifth from the others'. In plain r²SCAN this cell's gap is 0.35 eV at Γ, but 0.18 eV on the spectrum's mesh, so a gap at Γ overstates its band gap.", "check_against_measurements": {"summary": "Against measurements on chalcogenide films and glasses, this method's mean error, and its root-mean-square error in a change, were: density 3% low and 4% (32 cases, and 1 with no value); Young's modulus 14% low and 20% (32 cases); index 7% high and 11% (18 cases); dielectric constant κ 4% high and 24% (8 cases, and 2 with no value); Tauc gap 22% low and 29% (27 cases). Over amorphous materials of all sorts, they were 1% high and 2% for 50 bond lengths, and 1% high and 13% for 53 coordination numbers. Between like materials the Tauc gap did no better than predicting no change. There were too few cases to judge dielectric constant κ. No formation energy or thermal conductivity was compared. The check didn't have the cap on the spectrum, or our DFT code's relaxation, spectra and levels, so the errors with those are untested.", "properties": {"density": {"bar": "met", "least_change_taken_as_resolved": "10%"}, "Young's modulus": {"bar": "missed, with an error in a change of 20%, against a bar of 13% and 44% for predicting no change", "least_change_taken_as_resolved": "22%"}, "refractive index": {"bar": "missed, with an error in a change of 11%, against a bar of 3.5% and 22% for predicting no change", "least_change_taken_as_resolved": "13%"}, "mean bond length": {"bar": "missed, with an error in a change of 2.7% among films, against a bar of 2% and 22% for predicting no change", "least_change_taken_as_resolved": "4%"}, "mean coordination number": {"bar": "missed, with an error in a change of 13% (15% among films), against a bar of 10% and 69% for predicting no change", "least_change_taken_as_resolved": "17%"}}, "failed": {"Tauc gap, between like materials": "an error in a change of 29%, against a bar of 9% and 24% for predicting no change"}}, "atoms_in_the_cell": {"Ge": 26, "Si": 34, "Te": 40}, "density_g_per_cm3": 4.604, "youngs_modulus_gpa": null, "mean_coordination": 3.18, "mean_bond_length_angstrom": 2.524, "formation_energy_ev_per_atom": 0.115, "refractive_index": 4.029, "tauc_gap_ev": 0.612, "bulk_modulus_gpa": null, "shear_modulus_gpa": null, "hse06_gap_between_levels_at_gamma_ev": 0.608, "failures": ["It gave no response to a field. As VASP had left it, its gap in r²SCAN is under 0.25 eV, which is too narrow for a finite field."], "structure_from_the_learned_potential": {"cubic_cell_side_angstrom": 14.224, "positions_angstrom": {"Ge": [[4.787, 12.483, 4.57], [13.794, 4.344, 10.269], [5.306, 0.529, 3.899], [10.169, 6.839, 2.768], [9.972, 5.464, 0.69], [11.019, 5.702, 4.9], [7.793, 13.145, 6.363], [2.686, 5.181, 10.135], [3.597, 2.089, 5.083], [8.013, 1.292, 9.463], [7.979, 8.852, 0.609], [13.184, 9.322, 3.588], [2.982, 13.778, 0.599], [13.37, 13.212, 11.799], [11.519, 5.858, 7.779], [6.645, 12.912, 12.999], [1.006, 7.916, 3.838], [10.905, 11.032, 5.287], [12.257, 4.361, 1.432], [8.328, 2.762, 5.784], [4.45, 3.321, 10.767], [4.558, 3.306, 2.077], [3.298, 11.477, 13.593], [3.687, 13.618, 10.671], [10.934, 13.021, 9.127], [4.456, 14.001, 8.362]], "Si": [[9.85, 12.174, 7.134], [7.572, 0.69, 4.75], [2.531, 9.627, 4.587], [11.718, 1.893, 7.465], [3.342, 12.877, 6.48], [6.797, 13.625, 8.459], [7.228, 11.551, 9.579], [0.868, 8.499, 11.358], [13.001, 6.642, 9.751], [4.406, 10.5, 1.238], [8.087, 7.766, 3.654], [5.933, 0.943, 13.546], [4.823, 11.926, 11.881], [6.646, 11.233, 5.417], [5.585, 5.011, 3.663], [2.13, 1.364, 13.48], [6.75, 4.59, 5.713], [9.456, 2.463, 7.905], [9.843, 3.647, 4.18], [4.013, 1.348, 12.1], [1.364, 10.674, 12.358], [3.31, 11.314, 3.155], [4.388, 8.212, 5.012], [10.043, 4.362, 9.136], [4.962, 0.91, 1.502], [4.598, 8.182, 1.384], [9.5, 14.124, 10.721], [4.911, 4.857, 7.165], [1.894, 3.422, 0.367], [6.891, 3.112, 10.727], [10.035, 10.935, 12.22], [5.761, 7.386, 3.268], [8.339, 12.298, 11.46], [10.845, 1.667, 3.44]], "Te": [[13.753, 11.438, 13.851], [1.452, 12.209, 10.293], [9.278, 8.6, 12.5], [13.044, 0.242, 8.837], [12.712, 11.953, 3.681], [13.364, 5.185, 3.688], [0.594, 8.163, 8.845], [1.519, 12.998, 2.59], [7.821, 5.316, 9.859], [6.801, 11.498, 0.992], [1.844, 10.836, 6.722], [11.318, 3.602, 11.18], [2.082, 7.681, 1.384], [2.755, 7.047, 12.099], [7.665, 2.745, 13.116], [12.735, 7.787, 12.042], [13.361, 3.89, 7.542], [5.402, 10.005, 10.405], [1.707, 0.453, 5.882], [6.014, 7.529, 13.66], [8.563, 10.33, 3.899], [4.102, 4.535, 14.037], [0.141, 1.502, 12.07], [8.99, 0.095, 2.742], [4.626, 6.596, 8.917], [8.842, 10.108, 8.245], [11.851, 10.904, 10.422], [12.062, 0.573, 5.369], [10.907, 0.379, 12.792], [8.175, 6.656, 6.041], [14.192, 4.909, 13.887], [11.503, 8.794, 1.663], [2.051, 3.238, 2.914], [5.715, 9.358, 6.837], [3.397, 5.738, 5.249], [12.014, 8.815, 5.923], [10.461, 12.24, 0.125], [8.208, 4.075, 2.278], [4.027, 2.539, 8.117], [12.483, 1.728, 1.553]]}}, "structure_relaxed_by_dft": {"cubic_cell_side_angstrom": 14.205, "positions_angstrom": {"Ge": [[4.793, 12.392, 4.503], [13.664, 4.14, 10.94], [5.312, 0.45, 3.826], [9.983, 6.806, 2.752], [9.675, 5.582, 0.602], [10.963, 5.76, 4.864], [7.735, 13.068, 6.326], [2.737, 5.403, 10.098], [3.657, 2.091, 4.91], [8.022, 1.291, 9.4], [8.121, 8.834, 0.65], [13.153, 9.204, 3.592], [2.929, 13.778, 0.527], [13.304, 13.079, 11.697], [11.583, 5.936, 8.22], [6.714, 12.918, 12.987], [1.044, 7.822, 3.805], [10.935, 10.97, 5.345], [12.098, 4.505, 1.23], [8.281, 2.773, 5.783], [4.454, 3.406, 10.767], [4.515, 3.335, 2.011], [3.386, 11.505, 13.548], [3.752, 13.656, 10.627], [10.889, 12.977, 9.026], [4.442, 13.955, 8.275]], "Si": [[9.769, 12.082, 7.106], [7.558, 0.665, 4.741], [2.506, 9.613, 4.498], [11.736, 1.952, 7.408], [3.3, 12.847, 6.37], [6.788, 13.602, 8.425], [7.214, 11.525, 9.563], [1.052, 8.562, 11.461], [13.09, 6.546, 10.116], [4.5, 10.457, 1.179], [7.952, 7.69, 3.786], [5.97, 0.943, 13.506], [4.903, 11.969, 11.834], [6.569, 11.132, 5.472], [5.939, 4.872, 3.386], [2.112, 1.384, 13.338], [6.597, 4.514, 5.659], [9.486, 2.522, 7.913], [9.759, 3.739, 4.145], [4.069, 1.399, 12.062], [1.46, 10.756, 12.345], [3.331, 11.246, 3.066], [4.228, 8.078, 5.111], [10.1, 4.336, 9.307], [4.921, 0.942, 1.454], [4.619, 8.131, 1.412], [9.521, 14.107, 10.65], [4.687, 4.795, 7.042], [1.838, 3.392, 0.294], [6.874, 3.104, 10.66], [10.04, 10.904, 12.2], [5.63, 7.284, 3.361], [8.367, 12.283, 11.409], [10.783, 1.788, 3.356]], "Te": [[13.804, 11.49, 13.82], [1.598, 12.184, 10.204], [9.315, 8.539, 12.433], [13.034, 0.132, 8.606], [12.632, 11.867, 3.671], [13.216, 5.195, 3.509], [0.721, 7.9, 9.001], [1.527, 12.921, 2.528], [7.908, 5.321, 9.98], [6.86, 11.506, 0.998], [1.749, 10.835, 6.597], [11.146, 3.486, 11.49], [2.079, 7.793, 1.296], [3.083, 7.271, 12.06], [7.676, 2.753, 13.054], [12.896, 7.943, 12.267], [13.355, 3.921, 7.823], [5.469, 9.942, 10.513], [1.743, 0.519, 5.796], [6.207, 7.25, 13.851], [8.491, 10.223, 3.959], [4.057, 4.554, 13.957], [0.412, 1.513, 11.491], [8.997, 0.096, 2.727], [4.823, 6.531, 8.862], [8.82, 10.024, 8.257], [11.87, 10.92, 10.346], [12.106, 0.752, 5.233], [10.951, 0.423, 12.696], [8.042, 6.586, 6.132], [14.203, 5.0, 13.75], [11.417, 8.724, 1.695], [2.017, 3.386, 2.87], [5.512, 9.334, 6.942], [2.775, 6.017, 5.698], [12.06, 8.782, 6.008], [10.426, 12.22, 0.102], [8.052, 3.908, 2.198], [3.838, 2.539, 8.209], [12.362, 1.866, 1.397]]}}, "structure_as_vasp_had_left_it": {"cubic_cell_side_angstrom": 14.213, "positions_angstrom": {"Ge": [[4.792, 12.384, 4.497], [13.669, 4.134, 10.894], [5.3, 0.443, 3.825], [10.004, 6.811, 2.771], [9.722, 5.587, 0.615], [10.956, 5.759, 4.903], [7.739, 13.074, 6.331], [2.743, 5.376, 10.1], [3.634, 2.061, 4.938], [8.017, 1.289, 9.408], [8.117, 8.839, 0.652], [13.174, 9.217, 3.585], [2.927, 13.785, 0.52], [13.319, 13.087, 11.706], [11.604, 5.919, 8.176], [6.712, 12.935, 12.994], [1.04, 7.806, 3.78], [10.95, 10.979, 5.346], [12.127, 4.506, 1.268], [8.275, 2.775, 5.793], [4.46, 3.407, 10.758], [4.526, 3.342, 2.02], [3.382, 11.501, 13.549], [3.733, 13.667, 10.63], [10.89, 12.976, 9.04], [4.435, 13.924, 8.277]], "Si": [[9.777, 12.083, 7.113], [7.548, 0.67, 4.747], [2.504, 9.601, 4.488], [11.74, 1.925, 7.424], [3.306, 12.811, 6.381], [6.786, 13.599, 8.435], [7.225, 11.532, 9.576], [1.035, 8.556, 11.464], [13.09, 6.561, 10.102], [4.502, 10.464, 1.177], [7.96, 7.71, 3.771], [5.968, 0.959, 13.51], [4.9, 11.982, 11.837], [6.581, 11.137, 5.462], [5.953, 4.886, 3.389], [2.11, 1.397, 13.35], [6.612, 4.543, 5.662], [9.49, 2.51, 7.916], [9.759, 3.736, 4.156], [4.063, 1.408, 12.068], [1.451, 10.745, 12.355], [3.323, 11.241, 3.059], [4.24, 8.091, 5.102], [10.102, 4.335, 9.286], [4.918, 0.948, 1.45], [4.628, 8.14, 1.403], [9.523, 14.117, 10.661], [4.717, 4.839, 7.056], [1.832, 3.396, 0.314], [6.879, 3.113, 10.662], [10.043, 10.916, 12.22], [5.641, 7.296, 3.352], [8.374, 12.293, 11.423], [10.784, 1.788, 3.368]], "Te": [[13.809, 11.489, 13.838], [1.587, 12.173, 10.207], [9.325, 8.546, 12.446], [13.049, 0.102, 8.606], [12.658, 11.884, 3.68], [13.229, 5.16, 3.578], [0.687, 7.948, 8.995], [1.536, 12.948, 2.542], [7.901, 5.326, 9.94], [6.86, 11.526, 1.004], [1.737, 10.811, 6.588], [11.143, 3.5, 11.479], [2.077, 7.849, 1.271], [3.066, 7.262, 12.062], [7.675, 2.773, 13.063], [12.889, 7.924, 12.276], [13.379, 3.886, 7.847], [5.477, 9.949, 10.526], [1.732, 0.475, 5.848], [6.205, 7.259, 13.84], [8.505, 10.24, 3.948], [4.045, 4.576, 13.985], [0.42, 1.518, 11.489], [8.992, 0.102, 2.733], [4.809, 6.574, 8.878], [8.825, 10.024, 8.265], [11.875, 10.921, 10.366], [12.123, 0.754, 5.235], [10.961, 0.448, 12.693], [8.041, 6.627, 6.131], [14.212, 5.006, 13.778], [11.427, 8.732, 1.694], [2.032, 3.363, 2.898], [5.508, 9.356, 6.942], [2.805, 6.024, 5.697], [12.081, 8.785, 6.002], [10.434, 12.251, 0.105], [8.066, 3.916, 2.199], [3.892, 2.565, 8.171], [12.362, 1.863, 1.405]]}}, "notes_on_the_results": {"why_null": "Values of youngs_modulus_gpa, bulk_modulus_gpa and shear_modulus_gpa that aren't known to be sound are left out."}, "run_times": ["melt and quench on a learned NEP in LAMMPS, and an anneal on PET-MAD-S 1.6, 6 runs (100 atoms): 722 to 752 s each on 4 vCPUs (Intel Xeon).", "r²SCAN+rVV10 relaxation in our DFT code, 6 runs (100 atoms): 51 to 198 s each on 8 vCPUs (AMD EPYC, Intel Xeon).", "r²SCAN optical spectrum and HSE06 levels in our DFT code, 6 runs (100 atoms): 83 to 218 s each on 16 vCPUs (AMD EPYC, Intel Xeon)."]}